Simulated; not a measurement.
{"molecule": "SnMe3(NH2)", "what": "The cross section and rate for the ionisation of amidotrimethyltin by electrons, with its polarisability, in the gas", "formula": "C3H11NSn", "ligands": {"Me": "methyl", "NH2": "amido"}, "about": "Each species is calculated as one molecule in vacuum, in its lowest form found. Molecules are chosen to fill series, and some have never been made.", "series": ["The ions of MMe3(NH2), in the gas", "The ions of Sn(NH2)X3, in the gas", "The ions of SnMe3X, in the gas", "The ions of SnMeₙ(NH2), in the gas", "The ions of SnMe₄₋ₙ(NH2)ₙ, in the gas"], "method": {"structure": "The lowest form found of the neutral, a singlet, from starts that the learned potential OrbMol-v2 proposed. It was relaxed in ωB97X-D3(BJ), in PySCF.", "cross_section": "The binary-encounter-Bethe (BEB) model of Kim and Rudd (Phys. Rev. A 50, 3954), a formula with no fitted constant, on the binding and kinetic energies of Hartree–Fock orbitals from PySCF 2.15.1. Those are in def2-TZVP. The level with the largest share (92%) of the orbital that ωB97X-D3(BJ)'s ion lacks is moved to ωB97M-V's vertical ionisation energy, as is any that lies above that, and the others keep Hartree–Fock's energies, which are often too deep. The rates depend strongly on those levels, so they're rougher than the peak. It's the total over all the ions that a collision gives, but leaves out excitation followed by autoionisation. Orbitals of like energies are listed together. Atoms beyond Ne have that basis uncontracted, and SBKJC core potentials, after Huo and Kim (Chem. Phys. Lett. 319, 576). Ionisation from those cores is left out.", "on_G₀W₀'s_levels": "The same sum, on ωB97X-D3(BJ)'s orbitals in that basis, with their binding energies from PySCF's G₀W₀ (density-fitted, by analytic continuation), and with no level moved. Each estimates a band of the photoelectron spectrum, without spin–orbit coupling, though beyond about 20 eV a real band often breaks up into satellites. Levels that DFT puts deeper than 40 eV only keep DFT's energies, and are marked so. A level's make-up is Löwdin's, in the free atoms' orbitals.", "dipole_and_polarisability": "ωB97M-V without its VV10 term, in PySCF, with all electrons in x2c-TZVPPall and diffuse functions. The polarisability is the electronic part alone, from the dipole in small static fields."}, "checks_against_measurements": ["On 13 measured peak cross sections of main-group molecules (etchants, CO2 and halides of Si, Ga, Ge and Sn), BEB on Hartree–Fock's levels is off by a mean of 1.54 Å² (20.6%), and it misses the limits that were set beforehand (20% in values, 50% in their differences, and 85% of those with the right sign). Its mean signed error is -9.8%, and its largest is 3.71 Å². Its differences between related molecules are 38% off, and 10 of the 11 that are clearly not zero have the right sign. On those 13, BEB on G₀W₀'s levels is off by 22.7%, and misses the limits too. On 7 more (alcohols, oxides of nitrogen and C2H2), which are too few to judge, the two are off by 12.5% and 20.6%, or 16.1% and 19.5% with a rough value for SiMe4.", "The rates, and the cross sections away from the peak, aren't checked.", "On 240 measured photoelectron bands up to 20 eV, of 50 small closed-shell molecules with no metal (matched in order), G₀W₀ is off by a mean of 0.24 eV (1.6%) and at most 1.0 eV, which passes the limit of 3% that was set beforehand. On 58 measured first bands of closed shells, many with heavy atoms, G₀W₀ is off by a mean of 0.15 eV (1.3%) and at most 0.5 eV, which passes the limit of 3% that was set beforehand. Radicals' aren't checked.", "On 16 measured polarisabilities (of hydrides, halides, three metallocenes and OsO4), ωB97M-V is off by a mean of 0.31 Å³ (3.6%), which passes the limit of 6% that was set beforehand, as do its trends. It had no case like this one, so this counts as unchecked."], "vertical_ionisation_energy_eV": {"ωB97M-V": 8.88, "PBE0-D3(BJ)": 8.59, "r²SCAN-D4": 8.43, "B2GP-PLYP-D3(BJ)": 8.85, "CCSD(T)": 8.92}, "Hartree–Fock_orbitals_[binding_eV,kinetic_eV,electrons]": [[10.0, 35.6, 2, "moved to the ionisation energy"], [10.8, 25.9, 2], [11.1, 29.4, 2], [12.7, 33.6, 2], [14.7, 25.7, 6], [15.0, 24.3, 6], [16.6, 21.9, 2], [16.7, 34.1, 2], [24.9, 32.6, 4], [25.5, 30.3, 2], [29.6, 47.6, 2], [305.0, 435.9, 6], [422.2, 602.0, 2]], "BEB_cross_section_Å²": {"10 eV": 0.184, "12 eV": 0.771, "15 eV": 2.11, "20 eV": 5.78, "30 eV": 10.8, "50 eV": 14.8, "70 eV": 15.4, "100 eV": 14.8, "200 eV": 11.5, "500 eV": 6.65, "1000 eV": 4.0}, "its_peak": {"eV": 70, "Å²": 15.4}, "BEB_rate_coefficient_for_Maxwellian_electrons_m³_per_s": {"kT = 2 eV": {"value": 4.2e-16, "with_the_methods'_highest_and_lowest_ionisation_energies": [4.1e-16, 5e-16]}, "kT = 3 eV": {"value": 3.3e-15, "with_the_methods'_highest_and_lowest_ionisation_energies": [3.2e-15, 3.6e-15]}, "kT = 5 eV": {"value": 2.1e-14, "with_the_methods'_highest_and_lowest_ionisation_energies": [2.1e-14, 2.2e-14]}, "kT = 10 eV": {"value": 1.1e-13, "with_the_methods'_highest_and_lowest_ionisation_energies": [1.1e-13, 1.1e-13]}}, "on_G₀W₀'s_levels": {"G₀W₀_levels_[binding_eV,kinetic_eV,electrons,make-up]": [[9.1, 39.1, 2, "71% N 2p, 21% C 2p"], [10.4, 27.5, 4, "63% C 2p"], [11.8, 34.8, 2, "46% N 2p, 25% C 2p"], [13.9, 26.3, 6, "59% C 2p, 38% H 1s"], [14.2, 24.7, 6, "58% C 2p, 35% H 1s"], [15.5, 21.6, 2, "36% C 2p, 28% Sn 5s"], [15.7, 34.6, 2, "62% N 2p, 33% H 1s"], [21.9, 33.5, 4, "52% C 2s, 39% H 1s"], [22.4, 30.7, 2, "50% C 2s, 36% H 1s"], [25.7, 48.0, 2, "60% N 2s, 29% H 1s"], [279.1, 435.5, 6, "99% C 1s", "DFT's"], [390.9, 601.5, 2, "100% N 1s", "DFT's"]], "BEB_cross_section_Å²": {"10 eV": 0.124, "12 eV": 0.874, "15 eV": 2.67, "20 eV": 6.76, "30 eV": 12.3, "50 eV": 16.3, "70 eV": 16.9, "100 eV": 16.2, "200 eV": 12.5, "500 eV": 7.15, "1000 eV": 4.29}, "its_peak": {"eV": 68, "Å²": 16.9}, "BEB_rate_coefficient_for_Maxwellian_electrons_m³_per_s": {"kT = 2 eV": 4.8e-16, "kT = 3 eV": 3.8e-15, "kT = 5 eV": 2.4e-14, "kT = 10 eV": 1.2e-13}, "agreement": "Its first level, at 9.14 eV, is 3% above ωB97M-V's vertical ionisation energy. Its peak is 10% above that on Hartree–Fock's levels, and its rate at kT = 3 eV is 16% above theirs."}, "in_ωB97M-V": {"dipole_moment_D": 1.14, "mean_polarisability_Å³": 13.2}, "atoms_in_ωB97X-D3(BJ)_Å": "Sn 0.000 0.000 0.000; C 0.358 1.466 -1.499; H 0.410 0.989 -2.489; H 1.311 1.984 -1.313; H -0.445 2.218 -1.513; C -0.093 0.910 1.932; H -0.935 1.617 1.991; H -0.228 0.146 2.712; H 0.836 1.461 2.144; C -1.754 -1.145 -0.371; H -1.864 -1.939 0.383; H -1.696 -1.615 -1.364; H -2.652 -0.510 -0.336; N 1.548 -1.316 -0.152; H 1.494 -2.105 0.480; H 2.465 -0.902 -0.039", "run_times": ["ωB97X-D3(BJ) relaxations of a neutral species, with its vibrations, and its single points in four functionals and with spin–orbit coupling, and its ions at that structure, its Hartree–Fock orbitals and its dipole in small fields, in PySCF (16 atoms): 416 s on 8 vCPUs (AMD EPYC).", "ωB97X-D3(BJ) single points of a neutral and its cation, with the neutral's Hartree–Fock orbitals and G0W0 levels, in PySCF (16 atoms): 87 s on 4 vCPUs (Intel Xeon)."]}